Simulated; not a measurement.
{"material": "amorphous SiO₂/largely crystalline HfO₂ with an oxide layer of 75% Y and 25% Mg", "family": "dipole layers between amorphous silica and largely crystalline hafnia", "design": {"dopant": "Mg", "codopant": "Y", "share": 75}, "added_cations_1e14_per_cm2": {"Mg": 1.81, "Y": 5.44}, "method": "Learned potentials made this structure. NEP89 quenched the two films, and PET-MAD relaxed them, and then, with every mass set to 25 u, melted the middle of the stack at 5000 K, held it at 3200 K for 4.5 ps, cooled it to 1400 K in 9 ps and then to 100 K, and relaxed it. r²SCAN at 500 eV (PAW, Γ point, dipole correction) then relaxed it for up to 12 steps, towards 0.12 eV/Å. Atoms tagged 0 stayed where the potentials put them, and those tagged 2 moved as one body. The undoped stacks' and crystalline oxides' values were calculated beforehand in the DFT code, with the same PAW files. A threshold shift is the vacuum step of a blank, which is the same stack with a layer of HfO₂, less this stack's.", "check_against_measurements": "This method missed its check: for six elements, differences between mean shifts were 0.32 V off, where 0.25 was allowed and predicting no change gives 0.44. That supports a large change's direction, and not its size. The other quantities are unchecked. Measured with Y alone, in other stacks: −0.14 V for 0.1 nm of its oxide, and −0.22 V for 0.7 nm (Zheng et al., IEEE Transactions on Electron Devices, 2022).", "limits": "There is no silicon channel, gate metal or fixed charge, and the layer was put at the interface by hand. The potentials have no explicit long-range electrostatics. PET-MAD's energies favour large dipoles more than r²SCAN's do, so it probably exaggerates differences between layers. The slab's free faces can set its gap. The melt's height is fixed by an assumed volume for each oxide, which the added thickness mostly repeats.", "note": "This is one small glass. Its step scatters from glass to glass by 0.6 to 1.2 V, depending on the layer, so only the mean of many is a prediction. A state's shares are as the DFT code divides it among the atoms, and another division would give other shares.", "zero_of_the_shifts": "The blank only adds HfO₂ to HfO₂, which should shift nothing, yet its vacuum step lies 0.26 ± 0.05 V from that of the stack with no layer, for an unknown cause. So the zero of these shifts is unsure by about that much, and those from the blank were mostly more negative than the measured ones.", "threshold_shift_of_all_cells_V": {"mean": -0.417, "standard_error": 0.074, "cells": 127, "mean_from_the_stack_with_no_layer": -0.151}, "r2SCAN": {"vacuum_step_hafnia_less_silica_eV": -1.572, "slab_gap_eV": 4.258, "highest_filled_state_shares": {"O": 0.96, "Si": 0.0, "Hf": 0.04, "Mg": 0.0, "Y": 0.0}, "lowest_empty_state_shares": {"O": 0.4, "Si": 0.0, "Hf": 0.59, "Mg": 0.0, "Y": 0.01}, "threshold_shift_V": -0.05, "largest_force_left_eV_per_angstrom": 0.062, "dopants": {"Mg": {"effective_coordination_number": 4.18, "oxygen_bond_angstrom": 2.046, "share_of_its_oxygens_on_Si": 0.5, "share_of_its_oxygens_on_Hf": 0.5}, "Y": {"effective_coordination_number": 5.12, "oxygen_bond_angstrom": 2.27, "share_of_its_oxygens_on_Si": 0.33, "share_of_its_oxygens_on_Hf": 0.78}}, "Si_O_Si_bridges": 44, "oxygens_on_one_Si": 9, "O_O_bonds": 0}, "structure_from_the_learned_potentials": {"cell_angstrom": [10.5, 10.5, 29.0], "elements": "O Si O Si O O O Si Si Si Si O O O O O O O Si O O O O O O O O Si Si O O O Si Si Si Si O O O O O Si O Si Si O O Si O O O Si Si Si O O Si O O O O O O O O O O Si Si O O Si O O O O Hf O Hf O Hf O O O O O O O Hf O O O O Hf O Hf Hf Hf Hf Hf O O O O O O O O Hf Hf O O O O O O O O Hf Hf O O Hf O Hf O O Hf O Hf O Hf O O Hf O Hf O Hf Hf O Hf O O Mg Y Y Y Y O O O O O O Mg Y O Y O O O O", "tags": "1110001101110111100011001101110100101100111100011110000000010000010000011221121111111212211212212211222212111121112221121222222221121121221211221111111111111111111", "positions_angstrom": [[5.419, 6.457, 11.602], [5.172, 2.488, 11.033], [6.162, 2.458, 9.735], [8.991, 2.382, 6.435], [5.299, 9.043, 7.334], [9.316, 6.219, 5.349], [2.119, 0.582, 13.233], [8.953, 1.942, 11.753], [4.609, 7.704, 7.917], [2.075, 4.964, 11.378], [6.522, 5.265, 11.292], [1.931, 0.269, 10.562], [9.418, 9.768, 7.696], [9.049, 3.543, 11.649], [8.194, 2.546, 18.598], [2.7, 6.497, 11.181], [4.306, 5.247, 9.579], [3.86, 3.095, 8.222], [1.38, 1.75, 6.794], [6.755, 5.609, 5.341], [3.053, 4.185, 12.368], [4.478, 7.802, 9.532], [10.026, 8.776, 5.348], [5.055, 3.831, 6.082], [7.854, 5.58, 12.215], [8.451, 1.354, 10.3], [8.08, 2.36, 7.788], [4.193, 6.568, 10.533], [0.125, 8.084, 15.775], [0.673, 9.195, 12.296], [10.437, 7.407, 7.546], [8.083, 1.43, 13.047], [5.292, 5.45, 6.015], [2.692, 6.386, 6.366], [2.825, 1.126, 9.514], [8.342, 5.941, 8.974], [7.019, 5.388, 9.761], [9.56, 5.498, 9.944], [0.071, 2.704, 6.707], [8.96, 0.892, 5.73], [1.961, 4.311, 9.867], [1.181, 0.192, 11.968], [0.606, 4.772, 12.062], [9.897, 8.383, 11.684], [9.948, 10.167, 6.198], [8.339, 5.241, 7.534], [8.464, 3.611, 5.516], [7.391, 1.629, 9.089], [9.853, 6.824, 12.118], [10.461, 1.29, 12.042], [5.738, 3.908, 11.699], [4.161, 2.634, 6.7], [5.199, 0.071, 7.849], [8.218, 5.172, 5.915], [0.951, 0.298, 6.195], [2.693, 2.35, 6.028], [10.4, 7.28, 5.916], [2.547, 5.174, 7.459], [3.906, 0.121, 8.827], [10.091, 8.66, 10.072], [8.208, 7.57, 8.815], [5.4, 6.366, 7.382], [3.919, 6.022, 5.331], [6.625, 0.3, 8.556], [1.715, 1.569, 8.357], [3.635, 2.196, 10.478], [4.995, 1.237, 6.723], [9.597, 8.398, 8.546], [3.162, 4.442, 8.786], [3.12, 7.67, 7.26], [1.366, 6.71, 5.514], [9.531, 5.177, 11.567], [3.952, 4.248, 18.01], [1.884, 9.737, 23.664], [1.885, 6.239, 23.669], [0.462, 2.425, 20.012], [3.329, 2.647, 16.82], [1.883, 2.737, 23.665], [10.057, 2.684, 16.649], [9.623, 4.594, 16.48], [10.063, 7.902, 19.474], [8.216, 9.834, 19.33], [6.663, 9.917, 14.874], [8.346, 7.017, 19.103], [0.341, 9.818, 19.978], [4.289, 4.489, 21.655], [4.401, 6.386, 16.212], [9.539, 4.495, 21.654], [3.035, 7.988, 23.24], [2.991, 6.485, 18.816], [6.72, 4.973, 17.468], [9.543, 7.987, 21.655], [5.188, 1.687, 17.531], [3.032, 0.988, 23.237], [6.81, 0.99, 21.852], [5.024, 5.887, 18.076], [0.449, 9.737, 22.135], [5.7, 6.239, 22.139], [3.799, 8.183, 19.629], [6.854, 8.396, 19.025], [9.536, 0.994, 21.652], [1.564, 4.489, 21.85], [9.576, 9.741, 23.603], [9.574, 2.742, 23.605], [10.378, 7.796, 17.419], [9.577, 6.239, 23.611], [6.432, 6.84, 14.615], [10.286, 1.0, 17.948], [9.09, 1.127, 19.565], [6.802, 2.92, 17.156], [6.814, 4.49, 21.849], [1.466, 3.585, 17.539], [5.84, 3.385, 15.375], [4.91, 8.216, 17.959], [4.286, 0.989, 21.655], [7.136, 6.239, 23.668], [4.326, 9.74, 23.613], [5.522, 9.699, 20.019], [2.37, 10.474, 15.224], [8.281, 0.99, 23.237], [1.348, 7.17, 15.342], [4.326, 6.236, 23.608], [8.286, 7.988, 23.239], [1.569, 7.988, 21.849], [3.032, 4.487, 23.239], [7.133, 2.741, 23.666], [6.816, 7.988, 21.851], [5.696, 2.74, 22.139], [7.135, 9.738, 23.665], [1.525, 0.825, 19.031], [0.566, 6.305, 19.996], [5.697, 9.738, 22.14], [5.752, 2.586, 20.069], [2.33, 0.82, 17.112], [0.446, 2.739, 22.136], [5.605, 6.752, 19.865], [8.284, 4.49, 23.238], [1.56, 0.988, 21.848], [4.716, 1.12, 19.5], [0.448, 6.24, 22.139], [3.021, 2.189, 19.297], [5.608, 8.33, 15.716], [4.291, 7.994, 21.658], [4.323, 2.738, 23.607], [5.25, 5.186, 14.886], [8.795, 10.31, 14.368], [2.12, 4.287, 19.559], [8.464, 6.329, 16.892], [2.206, 5.705, 16.544], [8.63, 8.958, 12.562], [8.167, 1.954, 15.996], [3.619, 1.618, 15.014], [9.186, 7.689, 15.104], [0.392, 9.658, 15.407], [7.145, 8.157, 17.069], [8.07, 7.182, 13.455], [5.943, 1.484, 14.195], [0.588, 2.085, 15.122], [2.112, 2.856, 13.707], [2.989, 9.961, 19.436], [5.299, 1.45, 12.233], [3.819, 9.213, 15.306], [2.971, 4.102, 15.355]]}, "structure_after_r2SCAN": {"cell_angstrom": [10.5, 10.5, 29.0], "elements": "O Si O Si O O O Si Si Si Si O O O O O O O Si O O O O O O O O Si Si O O O Si Si Si Si O O O O O Si O Si Si O O Si O O O Si Si Si O O Si O O O O O O O O O O Si Si O O Si O O O O Hf O Hf O Hf O O O O O O O Hf O O O O Hf O Hf Hf Hf Hf Hf O O O O O O O O Hf Hf O O O O O O O O Hf Hf O O Hf O Hf O O Hf O Hf O Hf O O Hf O Hf O Hf Hf O Hf O O Mg Y Y Y Y O O O O O O Mg Y O Y O O O O", "tags": "1110001101110111100011001101110100101100111100011110000000010000010000011221121111111212211212212211222212111121112221121222222221121121221211221111111111111111111", "positions_angstrom": [[5.43, 6.415, 11.607], [5.197, 2.462, 10.986], [6.163, 2.48, 9.679], [8.991, 2.382, 6.435], [5.299, 9.043, 7.334], [9.316, 6.219, 5.349], [2.265, 0.555, 13.078], [9.036, 1.922, 11.677], [4.609, 7.704, 7.917], [2.08, 5.055, 11.329], [6.542, 5.235, 11.277], [1.943, 0.19, 10.477], [9.418, 9.768, 7.696], [9.147, 3.516, 11.58], [8.515, 2.56, 18.371], [2.692, 6.587, 11.105], [4.309, 5.245, 9.578], [3.86, 3.095, 8.222], [1.38, 1.75, 6.794], [6.755, 5.609, 5.341], [3.146, 4.337, 12.263], [4.537, 7.802, 9.531], [10.026, 8.776, 5.348], [5.055, 3.831, 6.082], [7.897, 5.516, 12.173], [8.473, 1.345, 10.252], [8.08, 2.36, 7.788], [4.214, 6.574, 10.524], [0.372, 8.092, 15.522], [0.718, 9.166, 12.282], [10.437, 7.407, 7.546], [8.177, 1.424, 12.965], [5.292, 5.45, 6.015], [2.692, 6.386, 6.366], [2.826, 1.119, 9.497], [8.342, 5.941, 8.974], [7.016, 5.386, 9.748], [9.58, 5.488, 9.901], [0.071, 2.704, 6.707], [8.96, 0.892, 5.73], [1.949, 4.337, 9.85], [1.241, 0.146, 11.902], [0.642, 4.832, 12.039], [9.939, 8.392, 11.626], [9.948, 10.167, 6.198], [8.339, 5.241, 7.534], [8.464, 3.611, 5.516], [7.396, 1.626, 9.068], [9.843, 6.834, 12.043], [10.522, 1.234, 11.962], [5.777, 3.866, 11.698], [4.161, 2.634, 6.7], [5.199, 0.071, 7.849], [8.218, 5.172, 5.915], [0.951, 0.298, 6.195], [2.693, 2.35, 6.028], [10.4, 7.28, 5.916], [2.547, 5.174, 7.459], [3.906, 0.121, 8.827], [10.159, 8.667, 10.032], [8.208, 7.57, 8.815], [5.4, 6.366, 7.382], [3.919, 6.022, 5.331], [6.625, 0.3, 8.556], [1.715, 1.569, 8.357], [3.618, 2.191, 10.495], [4.995, 1.237, 6.723], [9.597, 8.398, 8.546], [3.162, 4.442, 8.786], [3.12, 7.67, 7.26], [1.366, 6.71, 5.514], [9.566, 5.158, 11.518], [4.224, 4.284, 17.785], [2.219, 9.805, 23.384], [2.22, 6.307, 23.389], [0.783, 2.494, 19.74], [3.642, 2.695, 16.582], [2.217, 2.805, 23.385], [10.316, 2.716, 16.416], [9.766, 4.582, 16.23], [10.334, 7.958, 19.202], [8.586, 9.801, 19.084], [6.847, 9.927, 14.735], [8.635, 7.033, 18.856], [0.658, 9.874, 19.71], [4.624, 4.557, 21.375], [4.616, 6.411, 16.004], [9.874, 4.563, 21.374], [3.37, 8.056, 22.96], [3.268, 6.543, 18.569], [6.98, 5.001, 17.276], [9.877, 8.055, 21.375], [5.485, 1.694, 17.27], [3.366, 1.056, 22.957], [7.145, 1.058, 21.572], [5.286, 5.907, 17.843], [0.784, 9.805, 21.855], [6.035, 6.307, 21.859], [4.086, 8.228, 19.371], [7.158, 8.422, 18.782], [9.87, 1.062, 21.372], [1.899, 4.557, 21.57], [9.91, 9.809, 23.323], [9.908, 2.81, 23.325], [10.688, 7.764, 17.16], [9.912, 6.307, 23.331], [6.642, 6.823, 14.493], [10.602, 1.04, 17.7], [9.41, 1.13, 19.306], [7.097, 2.952, 16.951], [7.149, 4.558, 21.569], [1.733, 3.673, 17.243], [6.056, 3.397, 15.22], [5.186, 8.258, 17.703], [4.62, 1.057, 21.375], [7.471, 6.307, 23.388], [4.661, 9.808, 23.333], [5.852, 9.766, 19.739], [2.605, 10.482, 15.043], [8.616, 1.058, 22.957], [1.546, 7.152, 15.011], [4.661, 6.304, 23.328], [8.62, 8.056, 22.959], [1.904, 8.056, 21.569], [3.366, 4.555, 22.959], [7.468, 2.809, 23.386], [7.151, 8.056, 21.571], [6.031, 2.808, 21.859], [7.47, 9.806, 23.385], [1.843, 0.881, 18.79], [0.86, 6.374, 19.73], [6.032, 9.806, 21.86], [6.079, 2.63, 19.781], [2.616, 0.882, 16.882], [0.781, 2.807, 21.856], [5.894, 6.813, 19.61], [8.618, 4.558, 22.958], [1.895, 1.056, 21.568], [5.018, 1.171, 19.236], [0.783, 6.308, 21.859], [3.333, 2.254, 19.005], [5.814, 8.338, 15.55], [4.626, 8.062, 21.378], [4.658, 2.806, 23.327], [5.369, 5.153, 14.648], [8.962, 10.311, 14.27], [2.365, 4.357, 19.271], [8.689, 6.352, 16.649], [2.464, 5.758, 16.262], [8.665, 8.999, 12.44], [8.426, 1.914, 15.801], [3.864, 1.619, 14.786], [9.396, 7.772, 14.898], [0.646, 9.68, 15.243], [7.425, 8.199, 16.84], [8.179, 7.209, 13.315], [6.126, 1.465, 14.068], [0.846, 2.16, 14.891], [2.394, 2.83, 13.502], [3.308, 10.018, 19.19], [5.369, 1.383, 12.134], [4.02, 9.204, 15.128], [3.316, 4.141, 15.106]]}, "run_times": ["melt and quench of 2 cells with the learned potential PET-MAD, 64 runs (163 atoms): 2,088 to 6,359 s each on 4 vCPUs (AMD EPYC, Intel Xeon).", "r²SCAN relaxation, 127 runs (163 atoms): 118 to 863 s each on 16 vCPUs (AMD EPYC, Intel Xeon).", "HSE06 single point, 4 runs (163 atoms): 732 to 803 s each on 16 vCPUs (AMD EPYC, Intel Xeon)."]}